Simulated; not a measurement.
{"material": "amorphous SiO₂/largely crystalline HfO₂ with an oxide layer of 75% Gd and 25% V", "family": "dipole layers between amorphous silica and largely crystalline hafnia", "design": {"dopant": "V", "codopant": "Gd", "share": 75}, "added_cations_1e14_per_cm2": {"Gd": 5.44, "V": 1.81}, "method": "Learned potentials made this structure. NEP89 quenched the two films, and PET-MAD relaxed them, and then, with every mass set to 25 u, melted the middle of the stack at 5000 K, held it at 3200 K for 4.5 ps, cooled it to 1400 K in 9 ps and then to 100 K, and relaxed it. r²SCAN in VASP at 420 eV (PAW, Γ point, dipole correction) then relaxed it for up to 12 steps, towards 0.12 eV/Å. Atoms tagged 0 stayed where the potentials put them, and those tagged 2 moved as one body. A threshold shift is the vacuum step of a blank, which is the same stack with a layer of HfO₂, less this stack's. The learned potential is poor for open 4f shells, so it melted Y in place of Gd, and only the DFT relaxation tells the two apart. There Gd is trivalent, with its 4f electrons held in the core, so their levels are left out of the gap. Our DFT code has no PAW file of Eu, Gd or Yb with 4f in the core, so VASP calculated these cells. The undoped ones are our DFT code's.", "check_against_measurements": "This method missed its check: for six elements, differences between mean shifts were 0.32 V off, where 0.25 was allowed and predicting no change gives 0.44. That supports a large change's direction, and not its size. The other quantities are unchecked. Measured with Gd alone, in other stacks: about −0.35 V from a cap of unknown dose, though +0.11 V without the gate's silicon overlayer (Caraveo-Frescas et al., Applied Physics Letters, 2012). No measured shift was compared for V.", "limits": "There is no silicon channel, gate metal or fixed charge, and the layer was put at the interface by hand. The potentials have no explicit long-range electrostatics. PET-MAD's energies favour large dipoles more than r²SCAN's do, so it probably exaggerates differences between layers. The slab's free faces can set its gap. The melt's height is fixed by an assumed volume for each oxide, which the added thickness mostly repeats.", "note": "This is one small glass. Its step scatters from glass to glass by 0.6 to 1.2 V, depending on the layer, so only the mean of many is a prediction. A state's shares are of its weight inside VASP's PAW spheres, and another division would give other shares.", "zero_of_the_shifts": "The blank only adds HfO₂ to HfO₂, which should shift nothing, yet its vacuum step lies 0.26 ± 0.05 V from that of the stack with no layer, for an unknown cause. So the zero of these shifts is unsure by about that much, and those from the blank were mostly more negative than the measured ones.", "threshold_shift_of_all_cells_V": {"mean": -0.349, "standard_error": 0.066, "cells": 128, "mean_from_the_stack_with_no_layer": -0.084}, "r2SCAN": {"vacuum_step_hafnia_less_silica_eV": -1.166, "slab_gap_eV": 2.491, "highest_filled_state_shares": {"Si": 0.0, "O": 0.9, "Hf": 0.07, "Gd": 0.03, "V": 0.0}, "lowest_empty_state_shares": {"Si": 0.0, "O": 0.16, "Hf": 0.04, "Gd": 0.01, "V": 0.78}, "threshold_shift_V": -0.1, "largest_force_left_eV_per_angstrom": 0.478, "dopants": {"Gd": {"effective_coordination_number": 5.29, "oxygen_bond_angstrom": 2.281, "share_of_its_oxygens_on_Si": 0.24, "share_of_its_oxygens_on_Hf": 0.84}, "V": {"effective_coordination_number": 3.81, "oxygen_bond_angstrom": 1.738, "share_of_its_oxygens_on_Si": 0.12, "share_of_its_oxygens_on_Hf": 0.75}}, "Si_O_Si_bridges": 43, "oxygens_on_one_Si": 10, "O_O_bonds": 0}, "structure_from_the_learned_potentials": {"cell_angstrom": [10.5, 10.5, 29.0], "elements": "Si O Si O O O O O O Si O O Si O O O Si O O O Si O O O Si O O O O O Si O Si Si Si Si Si Si O O O O O Si Si O O O Si O O Si O Si Si O O Si O Si O O O O Si O O O O O Si O O O O Hf O O O O Hf O O Hf O Hf Hf O O O O O Hf O Hf O Hf O Hf Hf Hf O Hf O Hf O Hf O Hf O O Hf O O Hf O Hf O O O O O O Hf Hf Hf Hf O O O O Hf O O O O O O O O O Hf O O O O Gd Gd O O Gd Gd O V Gd V Gd O O O O O O O O O", "tags": "1101011001111011100000001111101011110001110010010010100110011011100100011222211212221212111121121112121222112221121122111211122112222222111122121111111111111111111111", "positions_angstrom": [[7.671, 1.702, 15.709], [0.335, 9.664, 14.125], [9.562, 9.841, 6.319], [9.646, 8.498, 9.202], [8.583, 8.67, 5.711], [0.319, 2.892, 12.081], [2.184, 1.162, 12.484], [3.155, 3.699, 7.874], [9.185, 4.072, 5.614], [3.409, 5.49, 11.294], [2.948, 0.29, 9.879], [10.483, 7.451, 11.463], [8.112, 8.008, 9.405], [2.905, 9.26, 7.607], [4.256, 8.515, 9.868], [5.753, 3.326, 9.746], [2.957, 9.283, 9.219], [1.441, 1.63, 7.31], [7.373, 2.01, 5.794], [2.531, 6.176, 7.324], [7.741, 3.559, 6.245], [5.068, 5.57, 7.604], [2.299, 7.861, 5.383], [6.284, 1.317, 8.065], [3.291, 0.623, 11.445], [1.332, 3.05, 9.631], [0.131, 10.089, 11.162], [4.576, 4.493, 11.862], [6.674, 0.246, 12.036], [8.574, 0.166, 7.336], [7.099, 9.173, 11.921], [7.752, 3.458, 7.901], [4.336, 8.324, 11.501], [6.947, 2.51, 8.982], [5.305, 3.158, 11.303], [7.549, 1.586, 11.795], [7.122, 0.737, 6.809], [2.515, 6.272, 5.706], [0.587, 4.054, 7.33], [3.724, 9.698, 12.109], [4.326, 1.88, 11.473], [3.525, 5.614, 9.703], [2.121, 0.061, 5.406], [1.067, 1.28, 5.741], [9.447, 6.181, 11.338], [4.037, 5.784, 5.23], [10.129, 0.573, 5.406], [1.682, 8.466, 9.761], [3.575, 5.255, 8.158], [0.416, 9.106, 6.831], [6.606, 2.864, 12.22], [7.108, 8.424, 6.41], [10.153, 4.931, 10.555], [5.492, 5.781, 6.043], [1.964, 9.177, 6.281], [7.362, 9.083, 10.318], [2.212, 9.609, 18.102], [1.657, 3.068, 8.046], [7.347, 8.009, 7.969], [0.822, 3.876, 10.929], [8.224, 6.624, 10.312], [6.373, 9.893, 6.25], [3.547, 6.962, 11.934], [2.028, 4.74, 11.635], [0.225, 8.681, 10.407], [0.985, 2.749, 5.032], [1.237, 5.369, 5.158], [7.857, 1.874, 10.187], [6.233, 7.219, 5.777], [6.572, 4.59, 5.717], [0.334, 4.105, 5.729], [5.798, 8.198, 12.165], [1.382, 4.354, 14.626], [2.203, 8.261, 22.148], [0.44, 3.328, 23.963], [3.952, 7.148, 22.434], [5.698, 5.741, 21.949], [1.939, 1.78, 18.183], [3.882, 1.731, 20.293], [7.456, 0.521, 23.9], [5.628, 0.691, 19.667], [3.948, 3.332, 23.961], [0.447, 0.519, 23.906], [3.946, 1.897, 22.436], [7.3, 2.343, 17.232], [0.452, 7.145, 22.441], [9.249, 5.94, 19.785], [7.444, 3.331, 23.959], [0.674, 1.786, 14.633], [1.718, 4.483, 17.908], [9.308, 7.289, 18.351], [4.78, 1.589, 17.953], [9.195, 4.48, 23.536], [6.218, 1.198, 15.164], [8.211, 9.367, 17.294], [2.191, 0.484, 21.951], [4.93, 0.353, 16.385], [8.546, 0.379, 15.978], [5.502, 5.788, 19.832], [2.194, 4.48, 23.536], [0.546, 8.317, 18.576], [5.696, 3.012, 22.141], [2.18, 0.459, 19.78], [3.945, 5.772, 23.902], [0.442, 1.894, 22.434], [3.959, 8.58, 23.963], [2.01, 5.584, 16.056], [0.424, 9.788, 19.958], [5.697, 4.482, 23.53], [7.452, 8.58, 23.961], [5.703, 8.264, 22.139], [0.19, 0.691, 12.806], [3.206, 0.781, 15.515], [9.195, 5.74, 21.955], [3.841, 8.28, 18.428], [7.505, 1.376, 20.307], [9.205, 9.733, 23.532], [9.206, 8.262, 22.148], [3.855, 6.991, 20.285], [0.339, 4.574, 20.086], [6.417, 10.188, 17.991], [0.457, 8.577, 23.968], [9.387, 1.088, 18.47], [3.447, 3.128, 18.036], [2.067, 5.598, 19.784], [7.448, 1.896, 22.43], [5.705, 9.73, 23.531], [7.373, 6.528, 20.292], [0.499, 1.71, 20.372], [5.7, 0.488, 21.949], [7.443, 5.773, 23.908], [7.452, 7.148, 22.435], [3.949, 0.521, 23.904], [2.193, 3.008, 22.151], [9.201, 0.487, 21.944], [2.189, 5.736, 21.953], [5.399, 6.928, 18.184], [0.497, 7.047, 20.304], [10.235, 9.289, 17.035], [0.56, 6.814, 15.644], [0.446, 5.769, 23.913], [2.204, 9.73, 23.536], [3.534, 3.589, 16.172], [9.194, 3.015, 22.143], [9.199, 5.771, 12.903], [8.26, 8.731, 12.894], [9.889, 3.783, 13.857], [9.565, 7.848, 14.371], [8.85, 4.439, 18.358], [3.785, 4.52, 19.529], [0.109, 3.0, 18.658], [5.682, 6.981, 15.997], [3.709, 6.378, 15.596], [9.188, 0.354, 19.966], [2.685, 2.626, 14.31], [7.307, 4.015, 17.603], [1.11, 0.088, 15.95], [8.419, 9.46, 19.521], [6.204, 4.113, 18.89], [4.549, 8.885, 16.598], [6.841, 5.065, 16.416], [4.175, 9.739, 19.748], [7.7, 8.083, 15.901], [8.836, 1.517, 12.742], [8.407, 2.97, 15.101], [2.173, 7.024, 18.25]]}, "structure_after_r2SCAN": {"cell_angstrom": [10.5, 10.5, 29.0], "elements": "Si O Si O O O O O O Si O O Si O O O Si O O O Si O O O Si O O O O O Si O Si Si Si Si Si Si O O O O O Si Si O O O Si O O Si O Si Si O O Si O Si O O O O Si O O O O O Si O O O O Hf O O O O Hf O O Hf O Hf Hf O O O O O Hf O Hf O Hf O Hf Hf Hf O Hf O Hf O Hf O Hf O O Hf O O Hf O Hf O O O O O O Hf Hf Hf Hf O O O O Hf O O O O O O O O O Hf O O O O Gd Gd O O Gd Gd O V Gd V Gd O O O O O O O O O", "tags": "1101011001111011100000001111101011110001110010010010100110011011100100011222211212221212111121121112121222112221121122111211122112222222111122121111111111111111111111", "positions_angstrom": [[6.923, 1.749, 15.403], [0.082, 9.699, 13.982], [9.562, 9.841, 6.319], [9.594, 8.508, 9.152], [8.583, 8.67, 5.711], [0.232, 2.901, 12.046], [2.005, 1.156, 12.414], [3.155, 3.699, 7.874], [9.185, 4.072, 5.614], [3.352, 5.532, 11.289], [2.906, 0.329, 9.869], [10.411, 7.498, 11.425], [8.067, 8.037, 9.391], [2.905, 9.26, 7.607], [4.208, 8.554, 9.872], [5.67, 3.331, 9.707], [2.916, 9.32, 9.212], [1.441, 1.63, 7.31], [7.373, 2.01, 5.794], [2.531, 6.176, 7.324], [7.741, 3.559, 6.245], [5.068, 5.57, 7.604], [2.299, 7.861, 5.383], [6.284, 1.317, 8.065], [3.195, 0.686, 11.444], [1.303, 3.103, 9.628], [0.015, 10.151, 11.01], [4.588, 4.609, 11.818], [6.467, 0.32, 11.905], [8.574, 0.166, 7.336], [6.955, 9.262, 11.825], [7.752, 3.458, 7.901], [4.236, 8.376, 11.497], [6.891, 2.543, 8.953], [5.214, 3.22, 11.274], [7.408, 1.616, 11.704], [7.122, 0.737, 6.809], [2.515, 6.272, 5.706], [0.587, 4.054, 7.33], [3.649, 9.76, 12.116], [4.177, 1.993, 11.477], [3.435, 5.636, 9.696], [2.121, 0.061, 5.406], [1.067, 1.28, 5.741], [9.353, 6.254, 11.33], [4.037, 5.784, 5.23], [10.129, 0.573, 5.406], [1.643, 8.499, 9.753], [3.575, 5.255, 8.158], [0.416, 9.106, 6.831], [6.546, 2.939, 12.153], [7.108, 8.424, 6.41], [10.128, 4.996, 10.608], [5.492, 5.781, 6.043], [1.964, 9.177, 6.281], [7.26, 9.126, 10.244], [1.403, 9.454, 17.732], [1.657, 3.068, 8.046], [7.347, 8.009, 7.969], [0.778, 3.907, 10.934], [8.156, 6.66, 10.277], [6.373, 9.893, 6.25], [3.444, 7.013, 11.924], [2.033, 4.68, 11.7], [0.165, 8.704, 10.353], [0.985, 2.749, 5.032], [1.237, 5.369, 5.158], [7.811, 1.917, 10.143], [6.233, 7.219, 5.777], [6.572, 4.59, 5.717], [0.334, 4.105, 5.729], [5.705, 8.242, 12.152], [0.659, 4.508, 14.536], [1.342, 8.273, 21.709], [-0.421, 3.34, 23.524], [3.091, 7.159, 21.996], [4.837, 5.753, 21.51], [1.136, 1.676, 17.81], [3.01, 1.78, 19.848], [6.596, 0.533, 23.461], [4.847, 0.716, 19.291], [3.087, 3.344, 23.522], [-0.414, 0.531, 23.467], [3.085, 1.908, 21.998], [6.459, 2.318, 16.934], [-0.409, 7.156, 22.002], [8.384, 6.008, 19.373], [6.583, 3.342, 23.52], [0.225, 1.875, 14.468], [0.937, 4.345, 17.722], [8.386, 7.464, 18.007], [4.036, 1.593, 17.589], [8.334, 4.492, 23.097], [5.453, 1.518, 14.724], [7.447, 9.364, 17.074], [1.33, 0.496, 21.512], [4.382, 0.412, 16.019], [7.493, 0.272, 15.621], [4.657, 5.797, 19.424], [1.333, 4.491, 23.097], [-0.174, 8.029, 17.807], [4.835, 3.024, 21.702], [1.314, 0.352, 19.38], [3.084, 5.783, 23.464], [-0.419, 1.906, 21.995], [3.098, 8.592, 23.524], [1.451, 5.566, 15.98], [-0.479, 9.725, 19.371], [4.836, 4.493, 23.091], [6.591, 8.592, 23.522], [4.842, 8.276, 21.701], [0.018, 0.689, 12.671], [2.674, 0.966, 15.292], [8.334, 5.752, 21.516], [3.147, 8.313, 18.052], [6.641, 1.462, 19.906], [8.344, 9.744, 23.093], [8.345, 8.274, 21.709], [3.106, 7.05, 19.898], [-0.594, 4.586, 19.685], [5.593, 10.141, 17.696], [-0.404, 8.589, 23.53], [8.487, 0.918, 18.024], [2.701, 3.075, 17.918], [1.205, 5.547, 19.443], [6.587, 1.908, 21.991], [4.844, 9.741, 23.092], [6.519, 6.534, 19.888], [-0.356, 1.67, 19.945], [4.839, 0.499, 21.51], [6.582, 5.785, 23.469], [6.591, 7.159, 21.996], [3.088, 0.533, 23.466], [1.332, 3.02, 21.712], [8.34, 0.499, 21.506], [1.328, 5.748, 21.514], [4.642, 6.929, 17.767], [-0.289, 7.051, 19.775], [9.451, 9.31, 16.506], [-0.117, 6.871, 16.034], [-0.415, 5.781, 23.474], [1.343, 9.742, 23.098], [2.829, 3.803, 16.093], [8.333, 3.026, 21.704], [8.916, 5.873, 12.837], [8.174, 8.936, 12.755], [9.308, 3.733, 13.618], [9.101, 8.026, 14.449], [7.921, 4.536, 17.984], [2.953, 4.521, 19.347], [-0.826, 2.968, 18.24], [4.958, 7.029, 15.554], [2.936, 6.45, 15.159], [8.462, 0.199, 19.58], [2.169, 2.862, 14.109], [6.423, 4.023, 17.173], [0.654, 0.224, 15.845], [7.418, 9.428, 19.309], [5.194, 4.137, 18.361], [3.807, 8.959, 16.212], [5.989, 4.989, 15.886], [3.296, 9.8, 19.371], [7.003, 8.095, 15.647], [8.669, 1.556, 12.667], [7.924, 2.948, 15.067], [1.639, 6.868, 17.886]]}, "run_times": ["melt and quench of 2 cells with the learned potential PET-MAD, 64 runs (166 atoms): 2,123 to 7,068 s each on 4 vCPUs (AMD EPYC, Intel Xeon).", "r²SCAN relaxation in VASP, 128 runs (166 atoms): 1,186 to 7,533 s each on 16 vCPUs (AMD EPYC, Intel Xeon).", "HSE06 single point in VASP, 4 runs (166 atoms): 1,596 to 2,105 s each on 16 vCPUs (AMD EPYC)."]}